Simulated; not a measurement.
{"formula": "Zr3Fe2Si3", "space_group": "Cmcm", "property": "surface energy and work function", "of": {"face": "(0 0 1)", "terminations": ["Zr, with Fe at 0.42 Å beneath it as cut", "ZrSi, with Zr at 1.77 Å beneath it as cut"]}, "method": {"name": "r²SCAN on a slab", "program": "dft", "known_error": "In our r²SCAN tests on four faces of Fe and Ni, work functions were 0.25 to 1.0 eV too low, and Fe's mean surface energy matched measurement; other magnets' are untested."}, "notes": ["Those differ slightly, which adds to the error of any difference between the runs, and can by itself fail a check.", "The slab was started in the crystal's magnetic order, and no other was tried at the face.", "The surface stress is rough: in our test on one face of a metal, it went from 0.8 to 1.9 N/m with the mesh and the thickness.", "The moments are sizes, for each element's outermost atoms, however deep those lie. Each is within a sphere whose radius is about 0.4 of its atom's shortest bond, so a change in that bond at the face changes the value by that alone.", "The cut breaks 20.6 Zr–Zr (3.36 to 3.53 Å), 15.4 Zr–Si (2.75 to 2.76 Å), 10.3 Zr–Fe (3.03 to 3.07 Å) and 5.1 Fe–Si (2.46 Å) bonds per nm², for the two new faces together.", "The slab's two sides differ, so its energy and stress are their means, and any pair of numbers is in the order of the terminations.", "The slab is bare and stoichiometric. A learned potential (PET-OMat) chose its cut and starting positions, from which r²SCAN relaxed it, with its middle held. A reconstruction may have been missed, and no other thickness was tried.", "The remaining notes are on the crystal's structure and ground state.", "r²SCAN puts the magnetic metals Cr, Fe and Co too low in energy beside many of their compounds, so one that has been made can seem unstable, most of all where that element is among its competing phases.", "r²SCAN can give a metal moments that are too large, or that the real one lacks, and can choose the wrong order."], "caution": "The crystal's structure or ground state is in some doubt; see the notes after the results.", "structure": {"cell": {"a": 3.831, "b": 10.148, "c": 13.158}, "sites": [["Zr", "4c", 0, 0.1327, 0.25], ["Zr", "8f", 0, 0.4227, 0.1157], ["Fe", "8f", 0, 0.2766, 0.5836], ["Si", "4c", 0, 0.8335, 0.25], ["Si", "8f", 0, 0.1099, 0.042]], "relaxed_in": "r²SCAN", "starting_structure": "a calculated one from the Materials Project", "slab": {"atoms": 32, "thickness_A": 13.2, "surface_cell": {"a": 5.42, "b": 7.67, "gamma": 110.8}}}, "values": {"mean_surface_energy_J_per_m2": 2.19, "work_function_eV": [3.58, 3.64], "mean_tensile_surface_stress_averaged_over_directions_N_per_m": 1.1, "outer_atoms_move_out_from_slab_middle_A": [{"Zr": -0.15}, {"Zr": -0.11, "Si": -0.04}], "moment_within_spheres_of_topmost_atoms_μB": [{"Fe": 2.01}, {"Fe": 2.14}], "their_moment_within_spheres_in_the_crystal_μB": [{"Fe": 2.05}, {"Fe": 2.05}]}, "ground_state": {"method": "r²SCAN", "program": "dft", "energy_above_hull_meV_per_atom": 27, "magnetic_order": "antiferromagnetic", "kind_of_order_is_decided_in_this_method": false}, "notes_on_the_results": {"notes": ["The remaining notes are on the crystal's structure and ground state.", "The magnetic order is undecided, since the lowest states are too close to rank with confidence.", "In its magnetic order, a distortion shifts atoms by up to 0.02 Å, which is averaged out in the structure that is given."]}, "run_times": {"this_property": ["The learned potential PET-OMat, first guess at the structure, which DFT may not use (32 atoms): 10 s on 4 vCPUs (AMD EPYC).", "The learned potential PET-OMat, screening and relaxations of candidate slabs, 4 runs: from 60 s (at most 96 atoms, 1 face) to 1.8 min (at most 96 atoms, 8 faces) on 16 vCPUs, summing to 5.4 min.", "r²SCAN relaxation in a fixed cell, 4 runs (spin-polarised, cell with vacuum, 6 steps): from 2.9 min (32 atoms, 35 k-points) to 7.4 min (96 atoms, 15 k-points) on 16 vCPUs (AMD EPYC), summing to 18 min.", "r²SCAN single point, 6 runs (spin-polarised): from 2.0 min (32 atoms, 400 k-points) to 8.9 min (96 atoms, 32 k-points, cell with vacuum) on 16 vCPUs (AMD EPYC), summing to 29 min.", "r²SCAN single point (32 atoms, 80 k-points, spin-polarised, cell with vacuum): 14 min on 16 vCPUs (AMD EPYC).", "Together these used 18 vCPU-hours.", "These runs were for 4 cuts of its faces together."]}}